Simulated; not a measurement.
{"formula": "Ag5OF4", "space_group": "I4/m", "property": "orbital make-up of the electronic states", "method": {"name": "r²SCAN, with Löwdin's projections of the states", "program": "our DFT code", "known_error": "In our tests on 61 crystals, our DFT code and VASP agreed within 0.05 eV on a centre and 1 point on a share nine times in ten, but another choice of orbitals often changes a share by 10 to 60% of itself, and typically moves a centre by 0.1 eV, or by 0.3 for an early metal's d and 0.7 for a metal's p."}, "notes": ["Our DFT code projects the states on free atoms' orbitals, made orthogonal by Löwdin's method, and our own script averages over energy, so counts and shares are approximate.", "A shell's centre is the mean energy of the middle 80% of its filled states, over all its element's atoms, and its marks are the means around their 10% and 90% points. Its count includes its share of the bonds, so a formally empty shell has one too.", "What a shell has below the lowest energy that is counted, as in the 2s bands of N, O and F, is left out, so its count can be short.", "Energies are from the Fermi level, and states are counted down to −12 eV. A shell may have gaps between its marks, so its centre is a mean and needn't be a level. Weight in a distant band can pull a mark far out, and the centre too.", "Densities of states are of both spins, and are converged to about 5%, except beside narrow peaks and in dips. Those at the Fermi level are averaged over about 0.1 eV, so beside a steep edge they take in its tail.", "The rest of the states lies in shells that aren't named, such as most elements' outer s, or in no orbital, as between the atoms. Most metals' empty p shells aren't projected on, so their neighbours' counts and shares take in part of that weight.", "The remaining notes are on the crystal's structure and ground state.", "Without a U, r²SCAN can turn an insulating oxide or halide with moments into a metal.", "r²SCAN can give a metal moments that are too large, or that the real one lacks, and can choose the wrong order."], "caution": "The crystal's structure or ground state is in some doubt; see the notes after the results.", "values": {"filled_shells": {"Ag 4d": {"electrons_per_atom": 9.8, "centre_eV": -2.29, "lower_mark_eV": -4.5, "upper_mark_eV": -1.2}, "O 2p": {"electrons_per_atom": 5.0, "centre_eV": -3.6, "lower_mark_eV": -5.6, "upper_mark_eV": -0.4}, "F 2p": {"electrons_per_atom": 5.7, "centre_eV": -4.46, "lower_mark_eV": -5.6, "upper_mark_eV": -1.5}}, "states_at_the_fermi_level_per_eV_per_atom": 0.45, "mean_states_per_eV_per_atom_in_ranges_from_the_fermi_level": {"−1.5 to 0 eV": 0.74, "−0.3 to 0 eV": 0.55, "0 to 0.3 eV": 0.33, "0 to 1.5 eV": 0.094}, "shares_at_the_fermi_level_percent": {"Ag 4d": 54, "O 2p": 26, "F 2p": 12, "the rest": 7}, "states_at_the_fermi_level_per_eV_per_atom_of_its_element": {"Ag 4d": 0.49, "O 2p": 1.19, "F 2p": 0.14}}, "structure": {"cell": {"a": 7.67, "c": 4.811}, "sites": [["Ag", "2a", 0, 0, 0], ["Ag", "8h", 0.2267, 0.3978, 0], ["O", "2b", 0, 0, 0.5], ["F", "8h", 0.0575, 0.6881, 0]], "relaxed_in": "r²SCAN", "starting_structure": "a calculated one from the Alexandria database"}, "ground_state": {"method": "r²SCAN", "program": "our DFT code", "energy_above_hull_meV_per_atom": 41, "magnetic_order": "ferromagnetic", "kind_of_order_is_decided_in_this_method": false}, "notes_on_the_results": {"notes": ["Within 1.5 eV of the Fermi level the density of states, per eV and atom and averaged over about 0.1 eV, is highest (1.33) at the lower end of that range. Within 1.5 eV of the Fermi level it is lowest (0.021) at +0.50 eV.", "The remaining notes are on the crystal's structure and ground state.", "The magnetic order is undecided, since the lowest states are too close to rank with confidence."]}, "run_times": {"this_property": ["Our DFT code, r²SCAN single point with density of states (10 atoms, 9×9×9 k-mesh, 16×16×16 k-mesh for the density of states, spin-polarised): 71 s on 16 vCPUs (AMD EPYC)."]}}